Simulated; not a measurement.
{"formula": "Mn5Pd6Ga", "space_group": "Immm", "property": "orbital make-up of the electronic states", "method": {"name": "r²SCAN, with Löwdin's projections of the states", "program": "our DFT code", "known_error": "In our tests on 61 crystals, our DFT code and VASP agreed within 0.05 eV on a centre and 1 point on a share nine times in ten, but another choice of orbitals often changes a share by 10 to 60% of itself, and typically moves a centre by 0.1 eV, or by 0.3 for an early metal's d and 0.7 for a metal's p."}, "notes": ["Our DFT code projects the states on free atoms' orbitals, made orthogonal by Löwdin's method, and our own script averages over energy, so counts and shares are approximate.", "A shell's centre is the mean energy of the middle 80% of its filled states, over all its element's atoms, and its marks are the means around their 10% and 90% points. Its count includes its share of the bonds, so a formally empty shell has one too.", "Energies are from the Fermi level, and states are counted down to −12 eV, or −17 for Ga 4s and Ga 4p. A shell may have gaps between its marks, so its centre is a mean and needn't be a level. Weight in a distant band can pull a mark far out, and the centre too.", "Densities of states are of both spins, and are converged to about 5%, except beside narrow peaks and in dips. Those at the Fermi level are averaged over about 0.1 eV, so beside a steep edge they take in its tail.", "The rest of the states lies in shells that aren't named, such as most elements' outer s, or in no orbital, as between the atoms. Most metals' empty p shells aren't projected on, so their neighbours' counts and shares take in part of that weight.", "The remaining notes are on the crystal's structure and ground state.", "r²SCAN can give a metal moments that are too large, or that the real one lacks, and can choose the wrong order.", "r²SCAN's large moments on Mn made several metals' volumes over 5% too large in our tests."], "caution": "The crystal's structure or ground state is in some doubt; see the notes after the results.", "values": {"filled_shells": {"Mn 3d": {"electrons_per_atom": 5.4, "centre_eV": -3.98, "lower_mark_eV": -5.5, "upper_mark_eV": -2.2}, "Pd 4d": {"electrons_per_atom": 9.4, "centre_eV": -3.92, "lower_mark_eV": -5.7, "upper_mark_eV": -2.2}, "Ga 4s": {"electrons_per_atom": 1.3, "centre_eV": -7.35, "lower_mark_eV": -9.3, "upper_mark_eV": -1.9}, "Ga 4p": {"electrons_per_atom": 2.6, "centre_eV": -4.01, "lower_mark_eV": -6.6, "upper_mark_eV": -0.6}}, "states_at_the_fermi_level_per_eV_per_atom": 0.36, "mean_states_per_eV_per_atom_in_ranges_from_the_fermi_level": {"−1.5 to 0 eV": 0.2, "−0.3 to 0 eV": 0.23, "0 to 0.3 eV": 0.59, "0 to 1.5 eV": 1.03}, "shares_at_the_fermi_level_percent": {"Mn 3d": 24, "Pd 4d": 24, "Ga 4p": 17, "Ga 4s": 2, "the rest": 34}, "states_at_the_fermi_level_per_eV_per_atom_of_its_element": {"Mn 3d": 0.21, "Pd 4d": 0.17, "Ga 4s": 0.069, "Ga 4p": 0.72}}, "structure": {"cell": {"a": 4.051, "b": 7.158, "c": 12.166}, "sites": [["Mn", "2a", 0, 0, 0], ["Mn", "4i", 0, 0, 0.3256], ["Mn", "4j", 0.5, 0, 0.1624], ["Pd", "4h", 0, 0.2385, 0.5], ["Pd", "8l", 0, 0.2553, 0.1657], ["Ga", "2d", 0.5, 0, 0.5]], "relaxed_in": "r²SCAN", "starting_structure": "a calculated one from the Alexandria database"}, "ground_state": {"method": "r²SCAN", "program": "our DFT code", "energy_above_hull_meV_per_atom": 19, "magnetic_order": "antiferromagnetic"}, "notes_on_the_results": {"notes": ["Within 1.5 eV of the Fermi level the density of states, per eV and atom and averaged over about 0.1 eV, is highest (1.55) at +0.95 eV. Within 1.5 eV of the Fermi level it is lowest (0.12) at −0.50 eV.", "The remaining notes are on the crystal's structure and ground state.", "The crystal's relaxation moved far from the starting structure."]}, "run_times": {"this_property": ["Our DFT code, r²SCAN single point with density of states (24 atoms, 135 k-points, 864-point k-mesh for the density of states, spin-polarised): 2.2 min on 16 vCPUs (Intel Xeon)."]}}